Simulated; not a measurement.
{"material": "amorphous Ti₀.₇Si₀.₃O₁.₂₂N₀.₅₂ on GaN", "family": "amorphous insulators on GaN and silicon carbide", "design": {"channel": "GaN", "host": "Ti", "guest": "Si", "share": 0.3, "nitrogen": 0.3}, "what": "one cell of amorphous Ti₀.₇Si₀.₃O₁.₂₂N₀.₅₂", "formula": "Ti28N20O50Si12", "method": "Quenched from the melt with the learned potential PET-MAD, which also gave the vibrations, and relaxed with its cell in r²SCAN (our DFT code). The gap with vibrations is from one snapshot, so its difference from the gap at rest is noisy. A gap is at Γ. It passes over one filled level for every 20 anions, and up to as many empty ones that are spread over fewer than ten atoms. Our DFT code is version 0.2.0, and VASP is version 6.6.1, in our patched build r10. PET-MAD gives forces in two ways, as the gradient of its energy and by a quicker direct prediction, which needn't agree with it. This cell was quenched with the gradient, and the glasses in the method's own check against measurements with the direct forces. The optical permittivity is from r²SCAN in VASP.", "check_against_measurements": {"summary": "Barriers for holes were compared with 18 photoemission values from three groups, mostly of simple oxides on GaN. A change of insulator within one group's values was 0.63 eV off, against 1.03 eV for predicting no change, but among the metal oxides alone it was hardly better than predicting no change. Barriers for electrons failed the same check (1.6 eV off, no better than no change), and oxynitrides, the interface's own dipole and the other properties are unchecked.", "properties": {"barrier for holes": {"bar": "missed, with an error in a change of 0.63 eV, where 0.5 was allowed and predicting no change gives 1.03", "least_change_taken_as_resolved": "0.65 eV"}}, "failed": {"barrier for electrons": "an error in a change of 1.63 eV, against a bar of 0.50 and 1.60 for predicting no change"}}, "known_limit": "Against 12 measured cases on GaN and SiC, ten of this method's conduction edges were within about 0.8 eV, as often high as low. MgO's was about 3 eV too low, and that of an oxide of Al and Ti 1.5 eV too high. So a change in the barrier for electrons between insulators was no better than predicting none.", "caveats": ["By our own rule, a cell is partly crystallised if its cations' strongest Bragg peak is over half a perfect crystal's. Glassy ones have 0.15 to 0.4 of it, and some lie between.", "The hybrid's gaps of these glasses can miss those of real films by about 2 eV either way. Silica's is 9.9 eV against a measured 8.9 (Afanas'ev and Stesmans, 2000), and MgO's barriers on GaN are 2.3 eV for holes and 0.1 for electrons, against a measured 1.2 and 2.8 (Supardan and colleagues, 2019)."], "quench_ps": 13.8, "partly_crystallised": false, "density_g_cm3": 3.239, "optical_permittivity_zz": 4.955, "gap_ev": {"r2scan": 2.498, "hse06": 3.501, "dielectric_dependent_pbe0": 3.847, "dielectric_dependent_pbe0_with_vibrations": 3.717}, "cations": {"Si": {"anions_around": 4.0, "median_bond_angstrom": 1.667}, "Ti": {"anions_around": 5.107, "median_bond_angstrom": 1.948}}, "largest_force_left_ev_angstrom": 0.035, "structure_from_learned_potential": {"lattice_angstrom": [[11.231, 0.0, 0.0], [0.0, 11.231, 0.0], [0.0, 0.0, 11.231]], "sites_fractional": [["O", 0.4541, 0.2589, 0.3361], ["Si", 0.8436, 0.1972, 0.6075], ["O", 0.121, 0.9072, 0.7724], ["N", 0.1142, 0.0225, 0.2384], ["Si", 0.7346, 0.4489, 0.6424], ["O", 0.2836, 0.4161, 0.7465], ["Si", 0.7077, 0.6025, 0.0591], ["N", 0.3761, 0.0507, 0.4781], ["O", 0.9442, 0.3709, 0.0533], ["Ti", 0.1899, 0.8857, 0.147], ["O", 0.1911, 0.4846, 0.2242], ["Ti", 0.2202, 0.8419, 0.6563], ["O", 0.6788, 0.0631, 0.8108], ["Ti", 0.2669, 0.5686, 0.8324], ["O", 0.2371, 0.6485, 0.4077], ["O", 0.1381, 0.6168, 0.9297], ["O", 0.3205, 0.9744, 0.7155], ["Ti", 0.1167, 0.6326, 0.2996], ["Si", 0.7559, 0.069, 0.9293], ["O", 0.7811, 0.5807, 0.6872], ["O", 0.7002, 0.1699, 0.6029], ["Si", 0.5408, 0.4751, 0.4836], ["Ti", 0.5526, 0.1707, 0.2363], ["O", 0.4806, 0.3567, 0.5509], ["Ti", 0.9686, 0.9849, 0.7894], ["O", 0.0576, 0.0838, 0.8926], ["N", 0.8496, 0.3474, 0.6532], ["N", 0.6806, 0.001, 0.0377], ["Si", 0.1414, 0.3069, 0.4404], ["Ti", 0.7823, 0.3171, 0.076], ["O", 0.7835, 0.7233, 0.3905], ["N", 0.588, 0.6353, 0.9768], ["Ti", 0.794, 0.8708, 0.0678], ["N", 0.6566, 0.8321, 0.1734], ["O", 0.2458, 0.4379, 0.9768], ["Ti", 0.6484, 0.7279, 0.2923], ["O", 0.9439, 0.7797, 0.588], ["Ti", 0.1964, 0.2819, 0.7312], ["N", 0.9147, 0.0914, 0.69], ["Ti", 0.9922, 0.2468, 0.9403], ["O", 0.8187, 0.6969, 0.0371], ["Ti", 0.8127, 0.2219, 0.3293], ["Ti", 0.3674, 0.217, 0.4755], ["N", 0.9013, 0.1527, 0.2171], ["O", 0.0166, 0.5313, 0.6775], ["O", 0.8539, 0.9558, 0.9141], ["N", 0.6202, 0.4152, 0.7415], ["Ti", 0.2229, 0.995, 0.3973], ["Ti", 0.0072, 0.6864, 0.9957], ["O", 0.7215, 0.4638, 0.0057], ["N", 0.2936, 0.8846, 0.2979], ["O", 0.3161, 0.2294, 0.6295], ["O", 0.2527, 0.9672, 0.0187], ["Ti", 0.3521, 0.7647, 0.3996], ["O", 0.1173, 0.2309, 0.0571], ["O", 0.6688, 0.1393, 0.3367], ["O", 0.4849, 0.4815, 0.3523], ["N", 0.2615, 0.683, 0.7109], ["O", 0.0132, 0.5844, 0.1322], ["O", 0.442, 0.5481, 0.7939], ["N", 0.6954, 0.4659, 0.4902], ["O", 0.4652, 0.3533, 0.921], ["O", 0.5508, 0.9915, 0.635], ["Ti", 0.8016, 0.5179, 0.3524], ["O", 0.8885, 0.2022, 0.4701], ["O", 0.0624, 0.8234, 0.0499], ["Ti", 0.9215, 0.6592, 0.6988], ["Ti", 0.9914, 0.4353, 0.2106], ["Ti", 0.4315, 0.6856, 0.677], ["N", 0.091, 0.3201, 0.5789], ["O", 0.0352, 0.7717, 0.328], ["O", 0.3496, 0.6661, 0.9626], ["O", 0.4757, 0.8547, 0.0205], ["O", 0.4901, 0.0285, 0.1812], ["O", 0.2024, 0.173, 0.4092], ["Si", 0.9579, 0.0208, 0.2562], ["Ti", 0.921, 0.8138, 0.43], ["Ti", 0.5711, 0.4752, 0.8892], ["Ti", 0.359, 0.4056, 0.2715], ["O", 0.2694, 0.3754, 0.4199], ["N", 0.3144, 0.2623, 0.1633], ["O", 0.4929, 0.7736, 0.8016], ["O", 0.9431, 0.7228, 0.8416], ["N", 0.823, 0.3843, 0.2514], ["N", 0.2678, 0.1871, 0.8669], ["O", 0.3971, 0.508, 0.1453], ["O", 0.1601, 0.8988, 0.5144], ["N", 0.8221, 0.2027, 0.9556], ["Ti", 0.1617, 0.1973, 0.2024], ["Si", 0.6114, 0.107, 0.6953], ["Si", 0.9943, 0.3874, 0.6745], ["Ti", 0.2184, 0.0292, 0.8723], ["N", 0.3868, 0.8204, 0.5646], ["O", 0.5079, 0.1959, 0.7379], ["O", 0.216, 0.7092, 0.172], ["O", 0.897, 0.9173, 0.174], ["N", 0.0441, 0.3274, 0.8073], ["O", 0.6988, 0.5888, 0.2086], ["Si", 0.5643, 0.9335, 0.1037], ["Si", 0.4796, 0.7332, 0.9411], ["N", 0.9668, 0.5357, 0.351], ["O", 0.072, 0.3108, 0.3086], ["Si", 0.4149, 0.9674, 0.5981], ["Ti", 0.4549, 0.3448, 0.7177], ["Ti", 0.3164, 0.2956, 0.9937], ["Ti", 0.2614, 0.5695, 0.0887], ["O", 0.6342, 0.2601, 0.1297], ["O", 0.497, 0.5907, 0.5601], ["O", 0.4988, 0.7334, 0.3428], ["O", 0.9213, 0.9705, 0.391]]}, "structure_after_r2scan": {"lattice_angstrom": [[11.398, -0.333, 0.304], [-0.333, 11.302, 0.084], [0.304, 0.084, 10.991]], "sites_fractional": [["O", 0.4696, 0.2515, 0.3266], ["Si", 0.8501, 0.1985, 0.6145], ["O", 0.1253, 0.9216, 0.7638], ["N", 0.1177, 0.0171, 0.2463], ["Si", 0.7389, 0.4376, 0.6513], ["O", 0.2893, 0.4192, 0.7457], ["Si", 0.7041, 0.6072, 0.044], ["N", 0.3821, 0.0514, 0.4788], ["O", 0.9451, 0.3695, 0.0459], ["Ti", 0.19, 0.8898, 0.1459], ["O", 0.1428, 0.5086, 0.2065], ["Ti", 0.2301, 0.8368, 0.6641], ["O", 0.6706, 0.0525, 0.8217], ["Ti", 0.2727, 0.5663, 0.8375], ["O", 0.2144, 0.6503, 0.4217], ["O", 0.1372, 0.6179, 0.9365], ["O", 0.3338, 0.9694, 0.72], ["Ti", 0.1028, 0.6385, 0.3125], ["Si", 0.7541, 0.07, 0.9337], ["O", 0.7816, 0.5675, 0.7078], ["O", 0.7088, 0.1672, 0.612], ["Si", 0.5531, 0.4673, 0.495], ["Ti", 0.5722, 0.1608, 0.2351], ["O", 0.4811, 0.3468, 0.5552], ["Ti", 0.9745, 0.9907, 0.7938], ["O", 0.0617, 0.0875, 0.8967], ["N", 0.8553, 0.3462, 0.661], ["N", 0.6853, 0.0051, 0.0573], ["Si", 0.1525, 0.3119, 0.4379], ["Ti", 0.7748, 0.3325, 0.0634], ["O", 0.754, 0.7012, 0.3819], ["N", 0.5819, 0.6345, 0.9739], ["Ti", 0.7906, 0.8729, 0.0735], ["N", 0.6485, 0.8222, 0.1822], ["O", 0.2537, 0.4518, 0.986], ["Ti", 0.619, 0.7, 0.2885], ["O", 0.9245, 0.763, 0.5672], ["Ti", 0.194, 0.2907, 0.7306], ["N", 0.9195, 0.0966, 0.6973], ["Ti", 0.9918, 0.243, 0.9433], ["O", 0.8073, 0.7142, 0.0178], ["Ti", 0.8387, 0.2223, 0.3243], ["Ti", 0.3725, 0.2121, 0.4761], ["N", 0.9421, 0.15, 0.22], ["O", 0.0174, 0.5379, 0.6726], ["O", 0.8497, 0.9616, 0.9171], ["N", 0.6109, 0.4021, 0.7409], ["Ti", 0.2251, 0.9953, 0.3954], ["Ti", 0.0092, 0.6947, 0.9834], ["O", 0.722, 0.4727, 0.9849], ["N", 0.2947, 0.8932, 0.292], ["O", 0.3105, 0.2242, 0.6308], ["O", 0.2591, 0.9768, 0.0147], ["Ti", 0.3322, 0.77, 0.4002], ["O", 0.1243, 0.2426, 0.0533], ["O", 0.6945, 0.1394, 0.3247], ["O", 0.5209, 0.4785, 0.3534], ["N", 0.2701, 0.6836, 0.7171], ["O", 0.9586, 0.5903, 0.1131], ["O", 0.4423, 0.5593, 0.8001], ["N", 0.7042, 0.4577, 0.5003], ["O", 0.4529, 0.354, 0.9176], ["O", 0.5612, 0.9837, 0.624], ["Ti", 0.7901, 0.5156, 0.3481], ["O", 0.8968, 0.2055, 0.4727], ["O", 0.0683, 0.8277, 0.0471], ["Ti", 0.9187, 0.6558, 0.6943], ["Ti", 0.9816, 0.4535, 0.1907], ["Ti", 0.4422, 0.6884, 0.6731], ["N", 0.1005, 0.3319, 0.5795], ["O", 0.0284, 0.7788, 0.3206], ["O", 0.3498, 0.676, 0.9669], ["O", 0.4851, 0.8552, 0.0212], ["O", 0.4944, 0.0186, 0.1992], ["O", 0.2072, 0.177, 0.4141], ["Si", 0.9635, 0.0102, 0.2631], ["Ti", 0.8957, 0.7966, 0.412], ["Ti", 0.5601, 0.4786, 0.8825], ["Ti", 0.3906, 0.3955, 0.2749], ["O", 0.2843, 0.3835, 0.4079], ["N", 0.3022, 0.2699, 0.1735], ["O", 0.5045, 0.779, 0.7948], ["O", 0.9569, 0.7362, 0.8267], ["N", 0.8175, 0.3764, 0.2422], ["N", 0.2725, 0.1955, 0.8615], ["O", 0.3836, 0.5232, 0.1722], ["O", 0.1793, 0.8839, 0.513], ["N", 0.8215, 0.2055, 0.9557], ["Ti", 0.1392, 0.1995, 0.2105], ["Si", 0.6149, 0.0934, 0.6999], ["Si", 0.9989, 0.3933, 0.6752], ["Ti", 0.2251, 0.0358, 0.8669], ["N", 0.3926, 0.8181, 0.5613], ["O", 0.504, 0.1698, 0.739], ["O", 0.2101, 0.7174, 0.1786], ["O", 0.8971, 0.9125, 0.178], ["N", 0.0458, 0.3342, 0.8096], ["O", 0.6921, 0.5811, 0.193], ["Si", 0.5653, 0.9268, 0.1165], ["Si", 0.4853, 0.7362, 0.9386], ["N", 0.9485, 0.5443, 0.353], ["O", 0.0754, 0.3192, 0.317], ["Si", 0.4248, 0.9638, 0.5943], ["Ti", 0.4498, 0.3133, 0.7332], ["Ti", 0.2939, 0.2996, 0.0049], ["Ti", 0.2629, 0.5831, 0.0973], ["O", 0.6288, 0.2608, 0.113], ["O", 0.5122, 0.5872, 0.5634], ["O", 0.466, 0.7192, 0.3325], ["O", 0.9087, 0.9585, 0.3974]]}, "run_times": ["r²SCAN and HSE06 on the channel's crystal in our DFT code (4 atoms): 11 s on 16 vCPUs (Intel Xeon).", "melt and quench of the insulator on the channel with PET-MAD, 10 runs (294 atoms): 707 to 3,909 s each on 16 vCPUs (AMD EPYC, Intel Xeon).", "r²SCAN relaxation of the stack in our DFT code, 10 runs (384 atoms): 303 to 1,377 s each on 16 vCPUs (AMD EPYC, Intel Xeon).", "melt, quench and vibrations of the glass with PET-MAD, on its energy's gradient, 6 runs (110 atoms): 3,798 to 5,255 s each on 4 vCPUs (AMD EPYC, Intel Xeon).", "r²SCAN relaxation of the glass in our DFT code, 6 runs (110 atoms): 140 to 404 s each on 16 vCPUs (AMD EPYC, Intel Xeon).", "levels of the glass in our DFT code, once with HSE06 and twice with dielectric-dependent PBE0, 6 runs (110 atoms): 355 to 1,153 s each on 16 vCPUs (AMD EPYC, Intel Xeon)."]}